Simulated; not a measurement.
{"formula": "Li4GeO4", "space_group": "Cmcm", "property": "band gap", "method": {"name": "HSE06, without phonons or spin–orbit coupling, but for the values that name the coupling", "program": "dft"}, "caution": "The crystal's structure or ground state is in some doubt; see the notes after the results.", "values": {"band_gap_eV": 6.19, "gap_type": "direct", "valence_top_at": "Γ", "conduction_bottom_at": "Γ", "least_direct_gap_eV": 6.19, "band_gap_with_spin_orbit_eV": 6.19}, "structure": {"cell": {"a": 7.754, "b": 7.307, "c": 6.038}, "sites": [["Li", "8e", 0.1612, 0, 0], ["Li", "8g", 0.1474, 0.2721, 0.25], ["Ge", "4c", 0, 0.6601, 0.25], ["O", "8f", 0, 0.2042, 0.5067], ["O", "8g", 0.1951, 0.5366, 0.25]], "relaxed_in": "r²SCAN", "starting_structure": "a measured one from the Crystallography Open Database"}, "ground_state": {"method": "r²SCAN", "program": "dft", "energy_above_hull_meV_per_atom": 0, "band_gap_eV": 5.04, "magnetic_order": "none"}, "notes_on_the_results": {"notes": ["Spin–orbit coupling doesn't change the gap in r²SCAN on this structure, and so is taken not to change HSE06's.", "The remaining notes are on the crystal's structure and ground state.", "Learned potentials relaxed some other structures of this formula and put them higher, and DFT didn't calculate them, so one may still be lower."], "on_the_method": {"known_error": "In our tests on 19 crystals other than halides to which it gave over 6 eV, HSE06 missed the measured gap, mostly an edge of absorption, by 0.65 eV on average, and was usually too narrow."}}, "run_times": {"this_property": ["HSE06 single point (18 atoms, 32 k-points): 12 s on 16 vCPUs (AMD EPYC).", "r²SCAN+SOC single point with band energies (18 atoms, 60 k-points, with a search for the band edges over many further k-points): 18 s on 16 vCPUs (AMD EPYC).", "Together these used 8.0 vCPU-minutes.", "Of these, the runs added for a study of the band edges with spin–orbit coupling (methods run: r²SCAN+SOC) used 4.8 vCPU-minutes.", "A calculation may also rest on runs that weren't added for it."]}}